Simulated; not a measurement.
{"formula": "ZrO2", "space_group": "P4_2/nmc", "property": "point defect", "of": {"defect": "C on O's site"}, "method": {"name": "DD-RSH-CAM supercell at one k-point, with the atoms relaxed from where r²SCAN left them after a search in PBEsol, and corrected for its size, with r²SCAN's changes of energy in a larger supercell of 144 atoms", "program": "VASP 6.6.1, with our DFT code for the band gap and the permittivities, and pydefect 0.10.1 for the correction", "known_error": "Four deep acceptors' levels were 0.4 to 1.2 eV deeper than measured; those tests had no larger supercell and no relaxation in the hybrid."}, "notes": ["Charges from +4 to −2 were calculated, in a supercell of 60 atoms whose images lie 9.6 Å apart. There, at one mean-value k-point, away from Γ, VASP relaxed 33 defect structures with PBEsol, and then, with r²SCAN, the best at each charge that the defect held. A relaxation stops, often at its first step in the second functional, once it is predicted to gain under 4 meV more in the first or 8 meV in the second, and that gain is counted. One that runs out of steps may have up to 50 meV left. The size correction (after Kumagai and Oba) uses a static permittivity of 18 to 75 by axis.", "The remaining notes are on the crystal's structure and ground state.", "The gap in r²SCAN is typically 20 to 30% too narrow, by our tests."], "caution": "Some of these results are doubtful; see the notes after them.", "structure": {"origin_choice": 2, "cell": {"a": 3.601, "c": 5.228}, "sites": [["Zr", "2a", 0.75, 0.25, 0.75], ["O", "4d", 0.25, 0.25, 0.0532]], "relaxed_in": "r²SCAN", "starting_structure": "a calculated one from the Materials Project"}, "values": {"host_band_gap_eV": 6.66, "stable_charges": null, "transition_levels": [{"charges": "+4/+1", "above_valence_band_eV": null, "below_conduction_band_eV": null}, {"charges": "+1/-2", "above_valence_band_eV": null, "below_conduction_band_eV": null}]}, "ground_state": {"method": "r²SCAN", "program": "our DFT code", "energy_above_hull_meV_per_atom": 27, "magnetic_order": "none"}, "notes_on_the_results": {"notes": ["VASP then relaxed the perfect cell and seven of the defect's structures in DD-RSH-CAM, on the same lattice. The perfect cell's atoms moved by up to 0.02 Å, which gained 0.04 eV, and the defect's structures were given the same moves beforehand. The valence-band top is the perfect cell's highest level, moved by r²SCAN's step from its k-point to the true top. The gap of 6.66 eV is DD-RSH-CAM's by our DFT code on r²SCAN's structure, plus the 0.04 eV by which relaxing widened it at the cell's k-point. DD-RSH-CAM's share of exact exchange falls from 100% at short range to 20% at long range, which is the inverse of the crystal's electronic permittivity, and is half way between at 0.3 Å. Where a band edge is made of d levels whose shell isn't full, DD-RSH-CAM's gap can be far too wide: by 1 to 3 eV in the monoxides from MnO to NiO (Liu et al., 2020, J. Phys.: Condens. Matter 32, 015502). In our tests it is 0.7 eV too wide in TiO₂, whose shell is empty, and in LiCoO₂, whose cobalt has no moment, it is 6.5 eV where HSE06 gives 4.2.", "The study in r²SCAN has these doubts. The closed shell at a charge of +2 came out unstable beside a stable open one, from whose structure it wasn't started. So a lower form or spin of it may have been missed, and its energy and levels aren't settled. The closed shell at a charge of 0 came out unstable beside a stable open one, from whose structure it wasn't started. So a lower form or spin of it may have been missed, and its energy and levels aren't settled. That charge may be the lowest in mid-gap, so the energy there isn't settled. The hybrid started only from its structures, so a level beside a charge of +2 and 0 isn't settled here either.", "With r²SCAN, VASP also relaxed the states that are stable or nearly so in a larger supercell, of 144 atoms whose images lie 12.7 Å apart, and corrected them likewise. That changed their energies by −0.02 eV at +4, −0.10 eV at +3, −0.11 eV at +2, −0.16 eV at +1, −0.13 eV at 0, 0.00 eV at −1 and −0.06 eV at −2. DD-RSH-CAM wasn't run in that cell, and its energies at those charges are given the same changes.", "As the Fermi level rises through the gap, the defect's charge seems to go from +4 to +1, then −2. (+4/+1) isn't settled, and came out 3.94 eV above the valence-band top and 2.72 eV below the conduction-band bottom. It takes more than one electron at once (negative U), and there the charge +3 lies 0.06 eV higher and +2 lies 0.34 eV higher. (+1/−2) isn't settled, and came out 3.95 eV above the valence-band top and 2.71 eV below the conduction-band bottom. It takes more than one electron at once (negative U), and there the charge 0 lies 0.03 eV higher and −1 lies 0.71 eV higher.", "Counting from the valence-band top, the study from r²SCAN's energies, in HSE06's gap of 5.7 eV, has (+4/+1) at 3.23 eV; (+1/−2) at 3.29 eV. That puts (+4/+1) 2.48 eV and (+1/−2) 2.42 eV below HSE06's conduction-band bottom. Not all of that study's levels are settled.", "At a charge of −2, it has 4 Zr at 2.07 to 2.19 Å, where O had 4 Zr at 2.06 to 2.41 Å. At a charge of +1, with one unpaired electron and 44% of the atoms' spin on one C, it has 1 O at 1.36 Å and 4 Zr at 2.24 to 2.43 Å, where O had 4 Zr at 2.06 to 2.41 Å, and one O atom has moved 1.0 Å towards the defect's site. At a charge of +4, it has 2 O at 1.30 Å and 2 Zr at 2.47 to 2.60 Å, where O had 4 Zr at 2.06 to 2.41 Å, and lies 0.4 Å off the site, and 2 O atoms have moved 1.0 to 1.1 Å towards the defect's site.", "At a charge of +2 it can rearrange, but the best such structure that was found misses being stable by 0.34 eV where it comes nearest: it has 2 O at 1.45 Å and 1 Zr at 2.21 Å, where O had 4 Zr at 2.06 to 2.41 Å, and lies 0.5 Å off the site, and 2 O atoms have moved 0.8 to 0.9 Å towards the defect's site.", "The defect's own relaxation in DD-RSH-CAM gained 0.08 eV at +4, 0.05 eV at +3, 0.06 eV at +2, 0.03 eV at +1, 0.02 eV at 0, 0.02 eV at −1 and 0.01 eV at −2.", "The following capture's numbers are only for information, and aren't settled, since one of its two states isn't counted as stable. At a charge of +1 the defect can capture a hole from the valence-band top, which frees 3.59 eV. The atoms then move, by 7.5 amu^½ Å in mass-weighted distance, and give 1.80 eV to phonons, so the emission peaks at 1.79 eV. Of that relaxation, 0.49 eV is the correction for the cell's size, mostly for the ions' polarisation beyond it. The motion and its forces are only those within the cell. By the forces that set off that motion, the phonons' mean energy is 67 meV, and so the Huang–Rhys factor is 27. That makes the band 0.82 eV wide at half its height in the cold, and 0.88 eV at 300 K. The two states' parabolas cross 0.45 eV up, which is the classical barrier to capture without light. Any error in DD-RSH-CAM's gap passes into these energies. This capture is at the level (+2/+1), 3.59 eV above the valence-band top and 3.06 eV below the conduction-band bottom. That isn't among the levels above, since the state at a charge of +2 misses being stable by 0.34 eV where it comes nearest. In that state, it has 2 O at 1.45 Å and 1 Zr at 2.21 Å, where O had 4 Zr at 2.06 to 2.41 Å, and lies 0.5 Å off the site, and 2 O atoms have moved 0.8 to 0.9 Å towards the defect's site.", "No charge more positive than +4 was calculated, though it may reach one, so a level may be missing. Only the nearest neighbours are listed, so longer bonds may be left out.", "The remaining notes are on the crystal's structure and ground state.", "The crystal lies 27 meV per atom above another structure of this formula, a measured one (COD 2300296) in space group P2_1/c."]}, "run_times": {"this_property": ["Our DFT code, r²SCAN DFPT permittivity and Born charges with their ground state (6 atoms, 150 k-points, further k-points of its own for the field's response): 7 s on 4 vCPUs (AMD EPYC).", "Our DFT code, RPA@r²SCAN dielectric matrix at one q-point with its ground state (6 atoms, 8 k-points, 609 empty bands, 150 eV screening cutoff): 5 s on 4 vCPUs (AMD EPYC).", "Our DFT code, DD-RSH-CAM single point (6 atoms, 72 k-points): 10 s on 16 vCPUs (AMD EPYC).", "Our DFT code, DD-RSH-CAM's screened stand-in single point with band energies (6 atoms, 72 k-points, bands at 4 k-points): 15 s on 16 vCPUs (AMD EPYC).", "Our DFT code, r²SCAN single point (6 atoms, 150 k-points): 6 s on 4 vCPUs (Intel Xeon).", "Our DFT code, HSE06 single point with band energies (6 atoms, 72 k-points, bands at 4 k-points): 11 s on 16 vCPUs (AMD EPYC).", "Our DFT code, r²SCAN single point with band energies (6 atoms, 256 k-points, bands at 4 k-points): 9 s on 4 vCPUs (Intel Xeon).", "Our DFT code, r²SCAN DFPT Γ-point phonons, permittivity and Born charges with their ground state (6 atoms, 150 k-points, further k-points of its own for the field's response): 19 s on 4 vCPUs (AMD EPYC).", "pydefect, finite-size charge corrections, 47 runs: 2 to 4 s each on 4 vCPUs, summing to 2.0 min.", "Its runs, timed or not, include those on the perfect crystal, and the semilocal search for the defect's structures."]}}